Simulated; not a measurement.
{"formula": "NiPdSi2", "space_group": "P2_1/m", "property": "surface energy and work function", "of": {"face": "(1 0 -1)", "termination": "NiPd, with Si at 0.27 Å beneath it as cut"}, "method": {"name": "r²SCAN on a slab", "program": "dft", "known_error": "In our r²SCAN tests, work functions were 0.2 eV too low on average and up to 0.7 (37 faces of 16 crystals), and five elements' mean surface energies within 21% of measurement; compounds' are untested."}, "notes": ["The slab has no spin, so any moment that Ni would take up at the face is left out.", "The surface stress is rough: in our test on one face of a metal, it went from 0.8 to 1.9 N/m with the mesh and the thickness.", "The slab is bare and stoichiometric. A learned potential (PET-OMat) chose its cut and starting positions, from which r²SCAN relaxed it. A reconstruction may have been missed, and no other thickness was tried."], "caution": "The crystal's structure or ground state is in some doubt; see the notes after the results.", "values": {"surface_energy_J_per_m2": 1.63, "work_function_eV": 4.72, "tensile_surface_stress_averaged_over_directions_N_per_m": 1.8, "outer_atoms_move_out_from_slab_middle_A": {"Ni": -0.17, "Pd": -0.07}}, "structure": {"cell": {"a": 5.359, "b": 3.41, "c": 5.86, "beta": 90.45}, "sites": [["Ni", "2e", 0.0071, 0.25, 0.3098], ["Pd", "2e", 0.5031, 0.25, 0.1958], ["Si", "2e", 0.1587, 0.25, 0.9208], ["Si", "2e", 0.704, 0.25, 0.578]], "relaxed_in": "r²SCAN", "starting_structure": "an ordered model of a disordered alloy, made by putting other elements into a structure from the Materials Project or the Crystallography Open Database and relaxing it with the learned potential PET-OMat", "slab": {"atoms": 24, "thickness_A": 11.9, "surface_cell": {"a": 3.41, "b": 7.91, "gamma": 90.0}}}, "ground_state": {"method": "r²SCAN", "program": "dft", "energy_above_hull_meV_per_atom": 38, "magnetic_order": "none"}, "notes_on_the_results": {"notes": ["The cut breaks 14.8 Pd–Si (2.58 Å), 7.4 Ni–Ni (2.81 Å), 7.4 Ni–Pd (2.78 Å), 7.4 Ni–Si (2.27 Å) and 7.4 Pd–Pd (2.86 Å) bonds per nm², for the two new faces together.", "Another cut of this face gives 1.66 J/m².", "The remaining notes are on the crystal's structure and ground state.", "Another structure of this formula, one from the Materials Project in space group Pmc2_1, lies 9 meV per atom below the crystal."]}, "run_times": {"this_property": ["The learned potential PET-OMat, first guess at the structure, which DFT may not use (8 atoms): 8 s on 4 vCPUs (Intel Xeon).", "The learned potential PET-OMat, screening and relaxations of candidate slabs, 3 runs (at most 112 atoms): from 52 s (1 face) to 3.6 min (14 faces) on 16 vCPUs, summing to 5.3 min.", "r²SCAN relaxation in a fixed cell, 4 runs (cell with vacuum): from 21 s (24 atoms, 55 k-points, 4 steps) to 2.3 min (48 atoms, 42 k-points, 6 steps) on 16 vCPUs (AMD EPYC), summing to 3.7 min.", "r²SCAN single point, 7 runs: from 14 s (8 atoms, 1,904 k-points) to 2.6 min (48 atoms, 88 k-points, cell with vacuum) on 16 vCPUs (AMD EPYC), summing to 5.4 min.", "Together these used 3.9 vCPU-hours.", "These runs were for 4 cuts of its faces together."]}}